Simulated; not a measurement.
{"formula": "Ba4MgAu", "space_group": "P-1", "property": "orbital make-up of the electronic states", "method": {"name": "r²SCAN, with Löwdin's projections of the states", "program": "our DFT code", "known_error": "In our tests on 61 crystals, our DFT code and VASP agreed within 0.05 eV on a centre and 1 point on a share nine times in ten, but another choice of orbitals often changes a share by 10 to 60% of itself, and typically moves a centre by 0.1 eV, or by 0.3 for an early metal's d and 0.7 for a metal's p."}, "notes": ["Our DFT code projects the states on free atoms' orbitals, made orthogonal by Löwdin's method, and our own script averages over energy, so counts and shares are approximate.", "A shell's centre is the mean energy of the middle 80% of its filled states, over all its element's atoms, and its marks are the means around their 10% and 90% points. Its count includes its share of the bonds, so a formally empty shell has one too.", "Energies are from the Fermi level, and states are counted down to −12 eV, or −17 for Ba 5p. A shell may have gaps between its marks, so its centre is a mean and needn't be a level. Weight in a distant band can pull a mark far out, and the centre too.", "These states are calculated without spin–orbit coupling, which would split Au 5d and Ba 5p."], "caution": "The crystal's structure or ground state is in some doubt; see the notes after the results.", "values": {"filled_shells": {"Ba 5p": {"electrons_per_atom": 6.0, "centre_eV": -14.55, "lower_mark_eV": -14.8, "upper_mark_eV": -14.3}, "Au 5d": {"electrons_per_atom": 9.8, "centre_eV": -4.65, "lower_mark_eV": -4.9, "upper_mark_eV": -4.4}}, "shares_at_the_fermi_level_percent": null}, "structure": {"cell": {"a": 7.737, "b": 8.46, "c": 9.626, "alpha": 107.17, "beta": 100.66, "gamma": 104.8}, "sites": [["Ba", "2i", 0.015, 0.3791, 0.2545], ["Ba", "2i", 0.1318, 0.8684, 0.2334], ["Ba", "2i", 0.3901, 0.3288, 0.6369], ["Ba", "2i", 0.4201, 0.2141, 0.0196], ["Mg", "2i", 0.3495, 0.8634, 0.6156], ["Au", "2i", 0.2232, 0.5097, 0.0118]], "relaxed_in": "r²SCAN", "starting_structure": "a calculated one from the Alexandria database"}, "ground_state": {"method": "r²SCAN", "program": "our DFT code", "energy_above_hull_meV_per_atom": 46, "magnetic_order": "ferromagnetic", "kind_of_order_is_decided_in_this_method": false}, "notes_on_the_results": {"notes": ["A run for this analysis departs from the ground state's: a moment differs by 0.32 μB. So one of the two isn't converged, or they are in different states. For that reason its figures, which follow, don't count as the crystal's values. States at the Fermi level, per eV and per atom of each element: Ba 5d 0.898 and Au 5d 0.032. So the states there are 74% Ba 5d, 1% Au 5d and 25% in other orbitals. The d shell of Ba is wide enough to take in part of its neighbours' states, so its share can be too high. All the states, of both spins, per eV and atom: 0.806 at the Fermi level. Below it they average 0.968 over 0.3 eV and 0.765 over 1.5 eV, and above it 0.994 and 1.356. Within 1.5 eV of the Fermi level, and averaged over about 0.1 eV, that density is highest (1.87) at +1.20 eV. It is lowest (0.29) at the lower end of that range.", "The remaining notes are on the crystal's structure and ground state.", "The crystal's relaxation moved far from the starting structure.", "The crystal's relaxation began in space group C2/c with 12 atoms in the primitive cell, and didn't keep that symmetry.", "The magnetic order is undecided, since a rougher run with opposed spins, which are slight within the atomic spheres, ended near or below parallel spins and wasn't followed up. DFT often gives a metal weak moments that the real one lacks, so this one's may not be real."]}, "run_times": {"this_property": ["Our DFT code, r²SCAN single point with density of states, 2 runs (12 atoms, 100 k-points, 648-point k-mesh for the density of states, spin-polarised): 34 to 41 min each on 16 vCPUs (Intel Xeon).", "Our DFT code, r²SCAN single point with density of states, 2 runs (12 atoms, 336 k-points, 648-point k-mesh for the density of states, spin-polarised): 27 to 47 min each on 32 vCPUs (Intel Xeon).", "Our DFT code, r²SCAN single point with density of states, with its SCF unconverged (12 atoms, 336 k-points, 648-point k-mesh for the density of states, spin-polarised): 14 min on 16 vCPUs (AMD EPYC).", "Together these used 63 vCPU-hours.", "Of these, the runs added for the analysis of the shells (methods run: r²SCAN) used 34 vCPU-hours.", "Of these, the runs added for the analysis of the Fermi level (methods run: r²SCAN) used 29 vCPU-hours.", "A calculation may also rest on runs that weren't added for it."]}}